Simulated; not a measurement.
{"formula": "Th(SeO3)(SeO4)", "space_group": "P2_1/c", "property": "refractive index and optical absorption", "method": {"name": "r²SCAN by independent particles, moved to HSE06's gap, without excitons, local fields, phonons or spin–orbit coupling", "program": "dft", "known_error": "In our tests on 54 crystals with direct gaps over 1.2 eV, it missed the refractive index measured below the gap by 3% on average, while Abbe numbers were about a quarter too high, and absorption near the edge was often only half the measured."}, "notes": ["The remaining notes are on the crystal's structure and ground state.", "The gap in r²SCAN is typically 20 to 30% too narrow, by our tests."], "structure": {"cell": {"a": 7.087, "b": 9.556, "c": 9.084, "beta": 103.36}, "sites": [["Th", "4e", 0.2083, 0.0399, 0.3655], ["Se", "4e", 0.1213, 0.6815, 0.5183], ["Se", "4e", 0.3283, 0.0949, 0.7483], ["O", "4e", 0.0449, 0.585, 0.3679], ["O", "4e", 0.0568, 0.2349, 0.9072], ["O", "4e", 0.1058, 0.0598, 0.6262], ["O", "4e", 0.252, 0.691, 0.9748], ["O", "4e", 0.269, 0.5885, 0.6483], ["O", "4e", 0.3367, 0.2286, 0.2554], ["O", "4e", 0.4495, 0.061, 0.6082]], "relaxed_in": "r²SCAN", "starting_structure": "a calculated one from the Materials Project"}, "values": {"refractive_index_at_long_wavelengths": 1.84, "electronic_permittivity": 3.39, "refractive_index_at_589_nm": 1.87, "refractive_index_at_589_nm_by_polarisation": {"at 25° from c": 1.85, "along b": 1.87, "at 12° from a": 1.89}, "birefringence_at_long_wavelengths": 0.038, "birefringence_at_589_nm": 0.041, "abbe_number": 43, "onset_of_direct_absorption_at_1_per_μm_eV": 6.04, "onset_above_band_gap_eV": 0.07, "onset_of_direct_absorption_at_10_per_μm_eV": 6.39, "direct_absorption_at_589_nm_per_μm": 0, "efficiency_of_an_ideal_solar_cell_0.5_μm_thick_by_direct_absorption_percent": 0.0}, "ground_state": {"method": "r²SCAN", "program": "dft", "energy_above_hull_meV_per_atom": 0, "magnetic_order": "none"}, "notes_on_the_results": {"notes": ["Every transition is moved up by 1.20 eV, which makes the least direct gap 5.99 eV, as in HSE06. That is also its band gap, to within 0.02 eV.", "The transition across r²SCAN's least direct gap, at Γ, is weak: its Kane energy 2|p|²/m is 0.16 eV, as a mean over polarisations. That is summed over the 2 transitions within about 0.03 eV of the lowest. The first transition at that point whose mean Kane energy is 1 eV or more lies 0.40 eV higher.", "The polarisations' onsets lie close together: their spread, from where one reaches 1 per μm to where all do, is 0.05 eV.", "Up to 13 eV, the mean ε₂, smoothed by 0.1 eV, has peaks of 4.1 at 8.4 eV, 3.7 at 11.1 eV and 3.8 at 11.9 eV.", "The onsets share the error of HSE06's gap. In our tests on crystals other than halides to which it gave 4 to 6 eV, HSE06 missed 14 measured band gaps by 0.4 eV on average, nearly always too narrow, and 28 edges of absorption by as much, either way."]}, "run_times": {"this_property": ["HSE06 single point with band energies (40 atoms, 12 k-points, bands at 8 k-points): 1.7 min on 16 vCPUs (AMD EPYC).", "r²SCAN single point with independent-particle optics (40 atoms, 36 k-points, 345 bands, k·p interpolation between the k-points): 1.7 min on 16 vCPUs (AMD EPYC).", "r²SCAN single point with independent-particle optics (40 atoms, 36 k-points, 1 k-point for the optics, 126 empty bands): 37 s on 16 vCPUs (AMD EPYC).", "Together these used 64 vCPU-minutes."]}}